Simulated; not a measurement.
{"formula": "Sr2Bi2S5", "space_group": "P-3m1", "property": "effective masses", "method": {"name": "r²SCAN+rVV10 without spin–orbit coupling or phonons, as the bare bands' conductivity masses, averaged over each edge's carriers at 300 K", "program": "The DFT code and BoltzTraP2 26.3.1", "known_error": "Without spin–orbit coupling, masses in compounds of Tl, Pb, Bi, Po or At can be far off, and in our tests on two lead chalcogenides were about four times the measured ones or more."}, "notes": ["A carrier's mass is the harmonic mean over directions.", "The distance to the next band is the least at one k-point, among the states within 0.1 eV of the edge.", "Spin–orbit coupling on its heavy atoms can change the masses markedly.", "Values are capped at 50 mₑ. A heavier mass is only rough, and the interpolation's noise can make it far too light.", "The remaining notes are on the crystal's structure and ground state.", "Without spin–orbit coupling, the gap in r²SCAN+rVV10 of a compound of Pb, Bi or Po can be far wider than the real one, as it is in PbTe and Bi₂Te₃.", "With spin–orbit coupling a gap in r²SCAN+rVV10 is usually too narrow, so it needn't be nearer the real one than the gap without."], "values": {"electron_mass_mₑ": 0.41, "electron_masses_by_direction_mₑ": {"in the ab plane": 0.28, "along c": "over 50"}, "electron_density_of_states_mass_mₑ": 0.74, "effective_density_of_conduction_states_at_300_K_per_cm3": 1.6e+19, "conduction_bottom_at": "A", "distance_to_the_next_conduction_band_eV": 0.08, "hole_mass_mₑ": 1.3, "hole_masses_by_direction_mₑ": {"in the ab plane": 0.87, "along c": "over 50"}, "hole_density_of_states_mass_mₑ": 1.5, "effective_density_of_valence_states_at_300_K_per_cm3": 4.7e+19, "valence_top_at": "Γ", "distance_to_the_next_valence_band_eV": 0.74}, "structure": {"cell": {"a": 4.129, "c": 16.234}, "sites": [["Sr", "2d", "1/3", "2/3", 0.1094], ["Bi", "2c", 0, 0, 0.3321], ["S", "1a", 0, 0, 0], ["S", "2d", "1/3", "2/3", 0.4157], ["S", "2d", "1/3", "2/3", 0.7826]], "relaxed_in": "r²SCAN+rVV10", "starting_structure": "a calculated one, made by putting other elements into a structure from the Materials Project or the Crystallography Open Database and relaxing it with the learned potential PET-OMat"}, "ground_state": {"method": "r²SCAN+rVV10", "program": "dft", "energy_above_hull_meV_per_atom": 57, "magnetic_order": "none"}, "notes_on_the_results": {"notes": ["The conduction band comes within 0.02 eV of its bottom at Γ too.", "Electrons, whose edge lies at A: 0.28 mₑ in the ab plane and 330 along c, with a harmonic mean of 0.41. Their band comes within 0.02 eV of that edge at Γ, where the gap counts as direct. Their density-of-states mass, with all bands and valleys, is 0.74 mₑ. At the edge's own wavevector, the next band lies 0.13 eV higher. Among the states within 0.1 eV of the edge, that vertical distance falls to about 0.08 eV.", "Holes, whose edge lies at Γ: 0.87 mₑ in the ab plane and 130 along c, with a harmonic mean of 1.31. Their density-of-states mass, with all bands and valleys, is 1.51 mₑ. At the edge's own wavevector, the next band lies 1.05 eV lower. Among the states within 0.1 eV of the edge, that vertical distance falls to about 0.74 eV."]}, "run_times": {"this_property": ["r²SCAN+rVV10 single point with band energies, 3 runs (9 atoms, 72 k-points): from 12 s (bands at 36 k-points) to 15 s (bands at 47 k-points) on 4 vCPUs (AMD EPYC), summing to 39 s.", "r²SCAN+rVV10 single point with band energies, 2 runs (9 atoms, 72 k-points, bands at 320 k-points): 10 to 13 s each on 16 vCPUs (AMD EPYC).", "BoltzTraP2, band interpolation and Boltzmann transport (9 atoms, 3 bands, 115 irreducible k-points): 3 s on 4 vCPUs (Intel Xeon).", "Together these used 8.9 vCPU-minutes."]}}